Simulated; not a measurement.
{"formula": "ErPtSb", "space_group": "F-43m", "property": "refractive index and optical absorption", "method": {"name": "r²SCAN by independent particles, moved to HSE06's gap, without excitons, local fields, phonons or spin–orbit coupling", "program": "our DFT code", "known_error": "In our test on PbTe, whose gap spin–orbit coupling nearly closes, this method falsely made it a solar cell of 28% efficiency."}, "notes": ["The 4f electrons of Er are held in the core, so every transition from or to them is missing, and the real crystal can absorb light below these onsets.", "The remaining notes are on the crystal's structure and ground state.", "Er is calculated as trivalent, with its 4f electrons held in the core, so their moment and levels are left out. Its PAW file is pslibrary's, regenerated with an added f projector that was set by agreement with VASP.", "The ground state's band edges weren't searched for again with spin–orbit coupling, so its gap with that may be too wide. The ground state's two gaps alone don't show whether spin–orbit coupling has inverted the bands.", "With spin–orbit coupling a gap in r²SCAN is usually too narrow, unless the bands are inverted, so it needn't be nearer the real one than the gap without.", "The ground state's values with spin–orbit coupling are our DFT code's without it, plus the changes that VASP finds in r²SCAN, since our DFT code can't add it with our PAW files that hold 4f electrons in the core."], "caution": "Some of these results are doubtful; see the notes after them.", "values": {"refractive_index_at_long_wavelengths": 4.04, "electronic_permittivity": 16.3, "refractive_index_at_589_nm": 4.72, "abbe_number": null, "onset_of_direct_absorption_at_1_per_μm_eV": 0.71, "onset_above_band_gap_eV": 0.05, "onset_of_direct_absorption_at_10_per_μm_eV": 1.5, "direct_absorption_at_589_nm_per_μm": 25, "efficiency_of_an_ideal_solar_cell_0.5_μm_thick_by_direct_absorption_percent": 21.0}, "structure": {"cell": {"a": 6.53}, "sites": [["Er", "4a", 0, 0, 0], ["Pt", "4c", 0.25, 0.25, 0.25], ["Sb", "4b", 0.5, 0.5, 0.5]], "relaxed_in": "r²SCAN", "starting_structure": "a calculated one from the Materials Project"}, "ground_state": {"method": "r²SCAN", "program": "our DFT code", "energy_above_hull_meV_per_atom": 0, "magnetic_order_without_4f_moments": "none"}, "notes_on_the_results": {"notes": ["Spin–orbit coupling takes much of r²SCAN's gap, so this spectrum, which lacks it, may be far from the real one.", "Every transition is moved up by 0.33 eV, which makes the least direct gap 0.67 eV, as in HSE06. That is also its band gap.", "The transition across r²SCAN's least direct gap, at Γ, is allowed: its Kane energy 2|p|²/m is 8.60 eV, as a mean over polarisations. That is summed over the 3 transitions within about 0.03 eV of the lowest.", "Up to 8 eV, the mean ε₂, smoothed, has peaks of 22 at 3.1 eV, 16 at 4.9 eV and 13 at 6.8 eV.", "Light of 589 nm lies above the direct gap, so the index there is the real part of a complex one, which we haven't tested and which can change fast with the wavelength. The index rises by 0.0689 from 656 to 486 nm, for an Abbe number of 53.9, which doesn't count, since the crystal absorbs at or near those wavelengths.", "Sunlight (AM1.5G) offers 61.1 mA/cm² above the band gap of 0.67 eV, of which a film 500 nm thick on a mirror, with no reflection at its front, absorbs 58.2. With only the radiative loss of a perfect absorber with that gap, a film's efficiency would be 21.0%.", "Spin–orbit coupling, which is left out, may take much of so narrow a gap or invert it, which would make this spectrum's edge false.", "The onsets share the error of HSE06's gap. We have no test on a narrow gap among heavy atoms with 4f electrons in the core, and in our tests on 56 compounds of Tl, Pb or Bi, HSE06 without spin–orbit coupling missed the measured gap by 0.5 eV on average, and was usually too wide.", "The remaining notes are on the crystal's structure and ground state.", "Without spin–orbit coupling, a narrow gap in r²SCAN of a compound of Sb, Te, Hg or Tl can be too wide as well as too narrow."]}, "run_times": {"this_property": ["Our DFT code, HSE06 single point (3 atoms, 6×6×6 k-mesh): 8 s on 16 vCPUs (AMD EPYC).", "Our DFT code, r²SCAN single point with independent-particle optics, 2 runs (3 atoms, 8×8×8 k-mesh): 6 s (1 k-point for the optics, 15 empty bands) and 15 s (24 empty bands) on 4 vCPUs (AMD EPYC).", "Together these used 3.5 vCPU-minutes."]}}